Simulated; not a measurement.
{"formula": "Co4NiPt5", "space_group": "P4/mmm", "property": "magnetic moments under pressure", "method": {"name": "r²SCAN, from cells of slightly less and more volume with the shape and atoms relaxed, at 0 K", "program": "dft", "known_error": "In our tests of r²SCAN on three strongly magnetic metals, the net moment's fall with pressure was within 12% of the measured one in two of them, but three times too small in YFe₂, and in 29 crystals whose d ln m/d ln V was 1 or more, another meta-GGA found no magnetic order in half, and typically differed by a factor of two in the rest."}, "notes": ["The values leave out spin–orbit coupling.", "The remaining notes are on the crystal's structure and ground state.", "r²SCAN puts the magnetic metals Cr, Fe and Co too low in energy beside many of their compounds, so one that has been made can seem unstable, most of all where that element is among its competing phases.", "r²SCAN can give a metal moments that are too large, or that the real one lacks, and can choose the wrong order."], "values": {"log_moment_slope_with_log_volume": 0.46, "hydrostatic_bulk_modulus_GPa": 229}, "structure": {"cell": {"a": 2.682, "c": 18.479}, "sites": [["Co", "2g", 0, 0, 0.1981], ["Co", "2g", 0, 0, 0.3994], ["Ni", "1a", 0, 0, 0], ["Pt", "1d", 0.5, 0.5, 0.5], ["Pt", "2h", 0.5, 0.5, 0.0993], ["Pt", "2h", 0.5, 0.5, 0.2989]], "relaxed_in": "r²SCAN", "starting_structure": "a calculated one from the Alexandria database"}, "ground_state": {"method": "r²SCAN", "program": "dft", "energy_above_hull_meV_per_atom": 5, "magnetic_order": "ferromagnetic"}, "notes_on_the_results": {"notes": ["With 2% less and more volume (steps of 0.02 in ln V), and the shape and atoms relaxed, in the same magnetic order, the pressure changes by +4.82 and −4.33 GPa, which is a bulk modulus of 229 GPa. Each 1% of volume changes a by 0.30% and c by 0.41%.", "The integral of the spin density's size, which is 1.25 μB per atom, changes by −0.97% when squeezed and by +0.87% when stretched, so d ln m/d ln V is 0.46. The net moment changes by −0.096 and +0.085 μB per formula unit."]}, "run_times": {"this_property": ["r²SCAN relaxation in a fixed cell, 5 runs (10 atoms, 676 k-points, spin-polarised): from 20 s (1 step) to 46 s (3 steps) on 16 vCPUs, summing to 2.4 min."]}}